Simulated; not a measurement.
{"formula": "VMnP", "space_group": "P-62m", "property": "magnetic ground state among collinear orders", "method": {"name": "r²SCAN", "program": "dft", "known_error": "On metals of V to Ni other than oxides and halides in our tests, it told rightly whether a magnet has a net moment or is an antiferromagnet in 82 of 96, made strong magnets' net moments 14% too large on average, and gave moments to 13 of 22 that have no magnetic order. Its competing phases and elements may have used any of our builds. Put on one zero, their energies agreed within 0.13 meV per atom in nine of ten, but about one magnetic run in fifty ended in another state."}, "notes": ["The moments are spins alone, and a site's is that within a sphere whose radius is about 0.4 of its atom's shortest bond.", "The polarisation is averaged over about 0.1 eV.", "Moments that are too large can reverse the polarisation's sign, as they do in iron.", "In our tests r²SCAN made most magnetic metals' net moments too large, a few by over half. A weak moment can be several times too large, and even a large one may not be real."], "caution": "Some of these results are doubtful; see the notes after them.", "values": {"magnetic_order": "ferrimagnetic", "kind_of_order_is_decided_in_this_method": true, "net_moment_μB_per_formula_unit": 0.73, "magnetisation_T": 0.24, "site_moments_μB": {"V": [0.1, -0.12], "Mn": [2.37, -2.45]}, "spin_polarisation_at_fermi_level_percent": 9, "list_of_orders": [{"order": "the ground state's order (spins opposed in 2/3 of the Mn–Mn pairs at 2.68 Å, none at 3.32 Å and 2/3 at 3.98 Å)", "energy_meV_per_magnetic_atom": -138}, {"order": "spins opposed in none of the Mn–Mn pairs at 2.68 Å, none at 3.32 Å and 2/3 at 3.98 Å", "energy_meV_per_magnetic_atom": -108}, {"order": "spins opposed in 2/3 of the Mn–Mn pairs at 2.68 Å, none at 3.32 Å and 1/3 at 3.98 Å", "energy_meV_per_magnetic_atom": -76}, {"order": "spins opposed in 2/3 of the Mn–Mn pairs at 2.68 Å, all at 3.32 Å and 1/3 at 3.98 Å", "energy_meV_per_magnetic_atom": -48}, {"order": "parallel spins (1.8 μB on Mn)", "energy_meV_per_magnetic_atom": 0}]}, "structure": {"cell": {"a": 6.128, "c": 3.336}, "sites": [["V", "3f", 0.4081, 0, 0], ["Mn", "3g", 0.7447, 0, 0.5], ["P", "1a", 0, 0, 0], ["P", "2d", "1/3", "2/3", 0.5]], "relaxed_in": "r²SCAN", "starting_structure": "a calculated one from the Open Quantum Materials Database"}, "ground_state": {"method": "r²SCAN", "program": "dft", "energy_above_hull_meV_per_atom": 10}, "notes_on_the_results": {"notes": ["By their coarse meshes of k-points, the list's energies can be several meV off.", "The crystal lies 10 meV per atom above another structure of this formula, one built by analogy with a form of VFeP, in space group Pnma.", "Spins are opposed in 2/3 of the Mn–Mn pairs at 2.71 Å and in none at 3.34 Å.", "This is the lowest state found from 16 collinear starts. The list's distances and energies, per Mn, are from rougher runs with fewer k-points, on the structure relaxed from parallel spins. With the two compared states relaxed and with the full k-points, this state lies 154 meV per Mn below parallel spins. The list leaves out further states, from −33 up.", "By our own fit to the orders' energies, the couplings compete. So a non-collinear order, which this search leaves out, is likely to be lower.", "In its magnetic order, a distortion shifts atoms by up to 0.04 Å, which is averaged out in the structure that is given."]}}